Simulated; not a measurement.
{"formula": "Ni3VTe2Se2", "space_group": "Cmm2", "property": "magnetic moments under pressure", "method": {"name": "r²SCAN, from cells of slightly less and more volume with the shape and atoms relaxed, at 0 K", "program": "dft", "known_error": "In our tests of r²SCAN on three strongly magnetic metals, the net moment's fall with pressure was within 12% of the measured one in two of them, but three times too small in YFe₂, and in 29 crystals whose d ln m/d ln V was 1 or more, another meta-GGA found no magnetic order in half, and typically differed by a factor of two in the rest."}, "notes": ["The values leave out spin–orbit coupling.", "The remaining notes are on the crystal's structure and ground state.", "Without a U, r²SCAN can turn an insulating sulfide or selenide with moments into a metal, as r²SCAN did GaV₄S₈ in our tests, though most such metals had no gap in HSE06 either.", "r²SCAN can give a metal moments that are too large, or that the real one lacks, and can choose the wrong order."], "caution": "Some of these results are doubtful; see the notes after them.", "values": {"log_moment_slope_with_log_volume": null, "hydrostatic_bulk_modulus_GPa": 39.8}, "structure": {"cell": {"a": 7.87, "b": 7.894, "c": 5.569}, "sites": [["Ni", "2a", 0, 0, 0], ["Ni", "4c", 0.25, 0.25, 0.4735], ["V", "2a", 0, 0, 0.4885], ["Te", "4e", 0, 0.2641, 0.7519], ["Se", "4d", 0.2425, 0, 0.2449]], "relaxed_in": "r²SCAN", "starting_structure": "a calculated one from the Open Quantum Materials Database"}, "ground_state": {"method": "r²SCAN", "program": "dft", "energy_above_hull_meV_per_atom": 74, "magnetic_order": "ferromagnetic"}, "notes_on_the_results": {"notes": ["With 2% less and more volume (steps of 0.02 in ln V), and the shape and atoms relaxed, in the same magnetic order, the pressure changes by +0.81 and −0.78 GPa, which is a bulk modulus of 39.8 GPa. Each 1% of volume changes a by 0.53%, b by 0.17% and c by 0.31%.", "The integral of the spin density's size, which is 0.34 μB per atom, changes by −3.70% when squeezed and by +1.19% when stretched. Those make no single slope, as where the spin state changes. The squeezed side alone gives a d ln m/d ln V of 1.85 and the stretched side 0.60, and neither counts as a result."]}, "run_times": {"this_property": ["r²SCAN relaxation in a fixed cell, 8 runs (8 atoms, 500 k-points, spin-polarised): from 42 s (3 steps) to 2.4 min (4 steps) on 16 vCPUs, summing to 11 min."]}}